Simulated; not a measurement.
{"formula": "LiCuZn6", "space_group": "Pmm2", "property": "relaxed structure and formation energy", "method": {"name": "r²SCAN", "program": "dft", "known_error": "On alloys and other crystals with few anions or none in our tests, it missed measured formation enthalpies by 0.05 eV per atom and volumes by 1.5% on average. Its competing phases and elements may have used any of our builds. Put on one zero, their energies agreed within 0.13 meV per atom in nine of ten, but about one magnetic run in fifty ended in another state."}, "notes": ["A learned potential took the relaxation's first steps, and DFT finished it. No distortion of lower symmetry was looked for, except any that an order of spins or orbitals brings, so the crystal may be unstable against one.", "The hull is built from a list of measured and predicted phases of these elements, in the same method. Most of those were relaxed by a learned potential and then loosely by DFT, which in a few left the potential's cell as it was.", "In our tests the cohesive energies of 22 transition metals missed by 0.4 eV per atom on average, and a compound carries its elements' errors in proportion.", "The states at the Fermi level are averaged over about 0.1 eV.", "A label such as Zn1 counts that element's sites, in the structure's order.", "The formation energy is relative to bcc Li, fcc Cu and hcp Zn.", "Our list of phases has no other structure of this formula, so none was compared."], "values": {"formation_energy_eV_per_atom": -0.121, "energy_above_hull_meV_per_atom": 16, "cohesive_energy_eV_per_atom": 1.91, "band_gap_eV": 0.0, "states_at_fermi_level_per_eV_per_atom": 0.21, "unenhanced_sommerfeld_coefficient_mJ_per_K2_per_mol_of_atoms": 0.5, "density_g_per_cm3": 7.16, "volume_Å3_per_atom": 13.42, "magnetic_order": "none", "dimensions_of_bonding": 3, "is_polar": true, "nearest_neighbours_Å": {"Cu–Zn": 2.6, "Zn–Zn": 2.63, "Li–Zn": 2.64}, "neighbours": {"Li": "12 Zn at 2.64 to 2.71 Å [anticuboctahedron]", "Cu": "12 Zn at 2.60 to 2.75 Å [anticuboctahedron]", "Zn1": "2 Cu at 2.60 Å, 8 Zn (4 at 2.63, 2 at 2.67 and 2 at 2.69 Å) and 2 Li at 2.70 Å [anticuboctahedron]", "Zn2": "8 Zn (4 at 2.64, 2 at 2.69 and 2 at 2.72 Å), 2 Li at 2.66 Å and 2 Cu at 2.71 Å [anticuboctahedron]", "Zn3": "2 Cu at 2.64 Å, 8 Zn at 2.64 to 2.76 Å and 2 Li at 2.71 Å [anticuboctahedron]", "Zn4": "8 Zn at 2.63 to 2.74 Å, 2 Cu at 2.63 and 2.75 Å and 2 Li at 2.64 Å [anticuboctahedron]"}, "shortest_distances_of_other_pairs_Å": {"Li–Cu": 3.76}, "lowest_mixture_of_other_formulas": [{"formula": "Li2Zn11", "space_group": "Pm-3", "share_of_atoms": 0.557, "formation_energy_eV_per_atom": -0.131, "structure_is_by_analogy": true}, {"formula": "Cu5Zn8", "space_group": "I-43m", "share_of_atoms": 0.325, "formation_energy_eV_per_atom": -0.126, "structure_is_from": "the Materials Project"}, {"formula": "LiZn2", "space_group": "P6_3/mmc", "share_of_atoms": 0.118, "formation_energy_eV_per_atom": -0.198, "structure_is_from": "Alexandria"}], "energy_above_that_mixture_meV_per_atom": 16}, "structure": {"cell": {"a": 4.254, "b": 5.409, "c": 4.667}, "sites": [["Li", "1a", 0, 0, 0], ["Cu", "1d", 0.5, 0.5, 0.323], ["Zn", "1b", 0, 0.5, 0.003], ["Zn", "1c", 0.5, 0, 0.3415], ["Zn", "2g", 0, 0.2549, 0.5005], ["Zn", "2h", 0.5, 0.2531, 0.8377]], "relaxed_in": "r²SCAN", "before_relaxation": {"source": "a calculated one from the Open Quantum Materials Database", "space_group": "Pmm2", "cell": {"a": 4.305, "b": 5.41, "c": 4.73}, "sites": [["Li", "1a", 0, 0, 0], ["Cu", "1d", 0.5, 0.5, 0.3237], ["Zn", "1b", 0, 0.5, 0.0042], ["Zn", "1c", 0.5, 0, 0.3293], ["Zn", "2g", 0, 0.252, 0.5012], ["Zn", "2h", 0.5, 0.2515, 0.8336]]}}, "notes_on_the_results": {"notes": ["The relaxed crystal is itself among the listed phases, one from OQMD.", "No lower state came from starting with parallel spins."]}, "run_times": {"relaxation_and_ground_state": ["The learned potential PET-MAD, first guess at the structure, which DFT may not use (8 atoms): 15 s on 4 vCPUs (AMD EPYC).", "r²SCAN single point, 5 runs (8 atoms): from 12 s (96 k-points, spin-polarised) to 29 s (864 k-points) on 4 vCPUs (Intel Xeon), summing to 1.7 min.", "r²SCAN relaxation, 2 runs (8 atoms, 4 steps): 9 s (360 k-points) and 17 s (864 k-points) on 16 vCPUs (Intel Xeon).", "r²SCAN single point with band energies (8 atoms, 420 k-points, bands at 342 k-points): 11 s on 16 vCPUs (Intel Xeon).", "Together these used 18 vCPU-minutes."]}}